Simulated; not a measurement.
{"formula": "SbNH3F6", "space_group": "C2/c", "property": "refractive index and optical absorption", "method": {"name": "r²SCAN+rVV10 by independent particles, moved to HSE06's gap, without excitons, local fields, phonons or spin–orbit coupling", "program": "dft", "known_error": "In our tests on three crystals of molecules or rare-gas atoms the refractive index was 6 to 9% too high, partly because their relaxed cells are denser than the measured ones."}, "notes": ["If p, d or f levels of Sb form a band edge, spin–orbit coupling mixes them, which can brighten a weak or forbidden transition, though not one that parity forbids, and can shrink the spread between polarisations.", "The onsets rest on HSE06's gap, which is too narrow in such crystals, and leave out excitons, which lower a real edge and so take back much of that error, or reverse it. In our two tests, that gap lay 0.3 and 0.4 eV above the measured edge of absorption.", "The remaining notes are on the crystal's structure and ground state.", "In a crystal of molecules, the gap in r²SCAN+rVV10 was typically 35 to 45% narrower than by G₀W₀ in our tests."], "structure": {"cell": {"a": 7.235, "b": 12.284, "c": 10.318, "beta": 91.67}, "sites": [["Sb", "4a", 0, 0, 0], ["Sb", "4e", 0, 0.345, 0.25], ["N", "8f", 0.0162, 0.337, 0.681], ["H", "8f", 0.0125, 0.2575, 0.6472], ["H", "8f", 0.0864, 0.3818, 0.8666], ["H", "8f", 0.1445, 0.3704, 0.6644], ["F", "8f", 0.0205, 0.116, 0.6212], ["F", "8f", 0.0845, 0.3393, 0.4258], ["F", "8f", 0.1051, 0.0941, 0.3781], ["F", "8f", 0.1658, 0.4588, 0.2131], ["F", "8f", 0.1848, 0.2438, 0.2056], ["F", "8f", 0.2394, 0.0517, 0.0497]], "relaxed_in": "r²SCAN+rVV10", "starting_structure": "a calculated one from the Materials Project"}, "values": {"refractive_index_at_long_wavelengths": 1.46, "electronic_permittivity": 2.14, "refractive_index_at_589_nm": 1.47, "birefringence_at_long_wavelengths": 0.005, "birefringence_at_589_nm": 0.006, "abbe_number": 89, "onset_of_direct_absorption_at_1_per_μm_eV": 7.69, "onset_above_band_gap_eV": 0.21, "onset_of_direct_absorption_at_10_per_μm_eV": 8.07, "direct_absorption_at_589_nm_per_μm": 0, "efficiency_of_an_ideal_solar_cell_0.5_μm_thick_by_direct_absorption_percent": 0.0}, "ground_state": {"method": "r²SCAN+rVV10", "program": "dft", "energy_above_hull_meV_per_atom": 39, "magnetic_order": "none"}, "notes_on_the_results": {"notes": ["Every transition is moved up by 1.52 eV, which makes the least direct gap 7.52 eV, as in HSE06. The band gap in HSE06 is 7.48 eV, and without phonons nothing is absorbed between the two.", "The transition across r²SCAN+rVV10's least direct gap, at Γ, is weak: its Kane energy 2|p|²/m is 0.30 eV, as a mean over polarisations. That is summed over the 2 transitions within about 0.03 eV of the lowest. The first transition at that point whose mean Kane energy is 1 eV or more lies 0.37 eV higher.", "Some polarisation reaches 1 per μm at 7.56 eV, and at 7.87 eV all of them do, a spread of 0.31 eV. The first polarisation lies at 40° from a and the last at 37° from c, 85° apart.", "Up to 15 eV, the mean ε₂, smoothed by 0.1 eV, has peaks of 1.3 at 9.2 eV and 3.1 at 12.0 eV."]}, "run_times": {"this_property": ["HSE06 single point with band energies (44 atoms, 18 k-points, bands at 4 k-points): 20 s on 16 vCPUs (AMD EPYC).", "r²SCAN+rVV10 single point with independent-particle optics (44 atoms, 45 k-points, 246 bands, k·p interpolation between the k-points): 50 s on 16 vCPUs (AMD EPYC).", "r²SCAN+rVV10 single point with independent-particle optics (44 atoms, 45 k-points, 1 k-point for the optics, 79 empty bands): 20 s on 16 vCPUs (AMD EPYC).", "Together these used 24 vCPU-minutes."]}}